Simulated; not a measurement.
{"formula": "K3Ce3SnSe8", "space_group": "R-3m", "property": "Bader charges", "method": {"name": "r²SCAN+rVV10, with Bader's analysis of the density", "program": "our DFT code", "known_error": "In our tests on over 100 crystals, our DFT code's and VASP's mean charges of an element differed by 0.01 e in the median, and by about 0.3 e at most, in perchlorates, where our DFT code's match a calculation with all the electrons."}, "notes": ["Sites are numbered by element in the order of the structure's list, and are given only where an element's atoms differ by 0.05 e or more.", "A Bader charge is not an oxidation state: in a salt it's usually smaller, and in an alloy it also counts how the atoms share the space.", "Our own script averages the atoms' charges, and gives any maximum of the density on a bond between two like atoms of a non-metal or metalloid to those atoms.", "Electrons between the atoms, as in an electride, count as an atom's unless the density has a maximum there.", "The values leave out spin–orbit coupling.", "The remaining notes are on the crystal's structure and ground state.", "r²SCAN leaves the 4f electron of trivalent Ce at the Fermi level, which can make an insulator a metal. A partly filled 4f shell has several states in r²SCAN, and a calculation can end in one that is up to 0.1 eV per atom above the lowest.", "r²SCAN+rVV10 can give a metal moments that are too large, or that the real one lacks, and can choose the wrong order."], "caution": "The crystal's structure or ground state is in some doubt; see the notes after the results.", "values": {"mean_charges_e": {"K": 0.81, "Ce": 1.84, "Sn": 1.26, "Se": -1.15}, "charges_of_unlike_sites_e": {"Se1": -1.27, "Se2": -1.11}, "mean_basin_volumes_Å3": {"K": 22.1, "Ce": 21.1, "Sn": 19.1, "Se": 39.8}}, "structure": {"cell": {"a": 8.506, "c": 22.956}, "sites": [["K", "9d", 0.5, 0, 0.5], ["Ce", "9e", 0.5, 0, 0], ["Sn", "3a", 0, 0, 0], ["Se", "6c", 0, 0, 0.2623], ["Se", "18h", 0.1743, 0.8257, 0.5988]], "relaxed_in": "r²SCAN+rVV10", "starting_structure": "a calculated one from the Alexandria database"}, "ground_state": {"method": "r²SCAN+rVV10", "program": "our DFT code", "energy_above_hull_meV_per_atom": 44, "magnetic_order": "ferromagnetic", "kind_of_order_is_decided_in_this_method": false}, "notes_on_the_results": {"notes": ["The basins leave out 3% of the cell, where the density is under 0.001 electrons per bohr³.", "The remaining notes are on the crystal's structure and ground state.", "The magnetic order is undecided, since the lowest states are too close to rank with confidence.", "The ground state's Fermi level lies about 0.5 eV below a gap of about 0.3 eV, with 2 holes between them for every 15 atoms."]}, "run_times": {"this_property": ["Our DFT code, r²SCAN+rVV10 single point with Bader charges (15 atoms, 6×6×6 k-mesh, spin-polarised): 2.1 min on 16 vCPUs (Intel Xeon)."]}}